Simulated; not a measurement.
{"material": "amorphous SiO₂/largely crystalline HfO₂ with an oxide layer of 50% Ga and 50% Sn", "family": "dipole layers between amorphous silica and largely crystalline hafnia", "design": {"dopant": "Sn", "codopant": "Ga", "share": 50}, "added_cations_1e14_per_cm2": {"Ga": 3.63, "Sn": 3.63}, "method": "Learned potentials made this structure. NEP89 quenched the two films, and PET-MAD relaxed them, and then, with every mass set to 25 u, melted the middle of the stack at 5000 K, held it at 3200 K for 4.5 ps, cooled it to 1400 K in 9 ps and then to 100 K, and relaxed it. r²SCAN at 500 eV (PAW, Γ point, dipole correction) then relaxed it for up to 12 steps, towards 0.12 eV/Å. Atoms tagged 0 stayed where the potentials put them, and those tagged 2 moved as one body. The undoped stacks' and crystalline oxides' values were calculated beforehand in the DFT code, with the same PAW files. A threshold shift is the vacuum step of a blank, which is the same stack with a layer of HfO₂, less this stack's.", "check_against_measurements": "This method missed its check: for six elements, differences between mean shifts were 0.32 V off, where 0.25 was allowed and predicting no change gives 0.44. That supports a large change's direction, and not its size. The other quantities are unchecked. No measured shift was compared for Ga. No measured shift was compared for Sn.", "limits": "There is no silicon channel, gate metal or fixed charge, and the layer was put at the interface by hand. The potentials have no explicit long-range electrostatics. PET-MAD's energies favour large dipoles more than r²SCAN's do, so it probably exaggerates differences between layers. The slab's free faces can set its gap. The melt's height is fixed by an assumed volume for each oxide, which the added thickness mostly repeats.", "note": "This is one small glass. Its step scatters from glass to glass by 0.6 to 1.2 V, depending on the layer, so only the mean of many is a prediction. A state's shares are as the DFT code divides it among the atoms, and another division would give other shares.", "zero_of_the_shifts": "The blank only adds HfO₂ to HfO₂, which should shift nothing, yet its vacuum step lies 0.26 ± 0.05 V from that of the stack with no layer, for an unknown cause. So the zero of these shifts is unsure by about that much, and those from the blank were mostly more negative than the measured ones.", "threshold_shift_of_all_cells_V": {"mean": 0.035, "standard_error": 0.071, "cells": 122, "mean_from_the_stack_with_no_layer": 0.296}, "r2SCAN": {"vacuum_step_hafnia_less_silica_eV": -1.107, "slab_gap_eV": 2.689, "highest_filled_state_shares": {"O": 0.95, "Si": 0.0, "Hf": 0.04, "Sn": 0.0, "Ga": 0.01}, "lowest_empty_state_shares": {"O": 0.59, "Si": 0.04, "Hf": 0.02, "Sn": 0.29, "Ga": 0.06}, "threshold_shift_V": -0.755, "largest_force_left_eV_per_angstrom": 0.097, "dopants": {"Ga": {"effective_coordination_number": 4.2, "oxygen_bond_angstrom": 1.891, "share_of_its_oxygens_on_Si": 0.41, "share_of_its_oxygens_on_Hf": 0.53}, "Sn": {"effective_coordination_number": 4.32, "oxygen_bond_angstrom": 1.984, "share_of_its_oxygens_on_Si": 0.67, "share_of_its_oxygens_on_Hf": 0.28}}, "Si_O_Si_bridges": 37, "oxygens_on_one_Si": 22, "O_O_bonds": 0}, "structure_from_the_learned_potentials": {"cell_angstrom": [10.5, 10.5, 29.0], "elements": "O O O O Si O Si O O O O O Si O O Si Si Si O Si Si O O O Si O Si O O Si O O O Si O O O O O Si Si O O Si O O O O O Si Si O O O O O O Si Si O Si O O O Si Si O O Si O O Si O Hf Hf O O O O O O O O O O O O Hf O O Hf Hf O O O Hf Hf O O Hf O Hf Hf O Hf Hf Hf Hf O O Hf O Hf O O O O O O O O O O Hf O O O O Hf Hf Hf Hf O O O O Hf O Hf O O Hf O O Sn O Ga Sn O O Sn O O O O Ga O O O O O O Ga Ga O Sn", "tags": "0100111100100001010001101111000100100000111011001000101111110001101011012121122222111221122212221112111211211122221211112111212221121222222121111111111111111111111111", "positions_angstrom": [[7.958, 3.794, 7.771], [5.906, 8.356, 10.16], [5.118, 6.359, 5.471], [9.864, 5.05, 6.22], [2.955, 9.591, 9.708], [0.913, 2.8, 9.937], [3.146, 5.022, 10.779], [5.456, 5.829, 14.172], [9.252, 0.925, 7.922], [0.346, 1.408, 5.789], [3.352, 4.158, 12.206], [6.62, 9.999, 7.785], [1.799, 3.466, 8.733], [5.679, 4.941, 7.56], [5.818, 0.955, 5.612], [0.751, 0.802, 18.684], [1.825, 1.175, 6.467], [4.716, 7.725, 11.1], [1.164, 7.209, 6.678], [4.845, 2.131, 6.162], [5.746, 4.946, 5.927], [6.635, 3.898, 9.856], [6.164, 0.414, 12.411], [1.703, 10.051, 6.472], [0.928, 1.297, 10.566], [4.328, 6.147, 10.798], [7.638, 4.884, 10.76], [5.683, 2.09, 14.473], [5.318, 7.782, 7.8], [0.31, 5.913, 7.252], [3.46, 8.271, 6.126], [1.688, 5.673, 10.88], [8.858, 8.914, 8.951], [5.643, 9.071, 8.734], [9.968, 7.447, 10.81], [2.117, 8.838, 8.551], [7.311, 4.863, 5.462], [4.976, 3.59, 5.41], [1.847, 2.175, 7.755], [2.095, 8.552, 6.952], [9.024, 7.34, 9.496], [8.135, 8.323, 14.433], [7.612, 0.437, 10.117], [9.296, 1.217, 6.293], [8.46, 1.737, 12.258], [3.167, 3.998, 9.5], [4.357, 10.012, 9.052], [9.771, 6.56, 8.277], [9.24, 4.51, 10.942], [6.4, 3.652, 8.244], [5.002, 7.804, 6.2], [8.697, 2.614, 5.717], [7.754, 6.369, 9.966], [8.28, 0.032, 5.743], [10.189, 0.357, 10.21], [8.413, 9.565, 12.202], [0.257, 4.463, 16.216], [8.929, 0.015, 9.236], [7.652, 0.449, 11.752], [8.103, 5.684, 15.071], [6.719, 10.214, 6.147], [3.318, 1.574, 5.889], [5.481, 2.404, 7.673], [0.975, 1.58, 12.181], [9.244, 9.204, 13.548], [8.514, 4.124, 6.274], [2.257, 0.453, 10.204], [6.064, 8.851, 5.523], [5.207, 0.742, 13.684], [7.073, 4.806, 12.291], [1.253, 4.799, 7.984], [10.342, 4.098, 14.734], [6.286, 2.542, 21.766], [8.808, 9.498, 19.37], [7.751, 2.54, 23.158], [5.195, 9.807, 14.636], [10.188, 4.356, 19.789], [1.033, 6.042, 21.769], [1.034, 9.547, 21.766], [1.036, 2.546, 21.775], [9.009, 9.556, 21.568], [3.798, 7.796, 23.525], [4.665, 0.754, 19.988], [0.212, 9.887, 18.067], [0.166, 5.316, 13.669], [6.604, 4.288, 23.588], [3.761, 9.557, 21.569], [6.995, 4.313, 14.286], [6.322, 7.652, 16.173], [3.796, 4.294, 23.535], [5.174, 7.791, 22.059], [7.756, 6.039, 23.157], [7.724, 4.043, 19.223], [1.359, 7.795, 23.578], [9.012, 2.543, 21.576], [5.168, 0.793, 22.058], [6.061, 4.484, 18.136], [5.273, 7.982, 12.56], [1.957, 6.104, 17.978], [10.418, 0.795, 22.06], [5.185, 2.596, 18.026], [3.436, 6.16, 19.464], [6.143, 7.849, 18.256], [6.609, 7.79, 23.584], [1.11, 4.243, 18.08], [4.326, 2.698, 16.164], [7.756, 9.544, 23.155], [3.679, 2.542, 19.396], [7.925, 0.806, 19.187], [2.521, 8.204, 19.243], [2.506, 6.042, 23.155], [6.283, 9.542, 21.769], [2.504, 2.544, 23.163], [9.043, 4.294, 23.532], [2.428, 4.281, 19.711], [1.352, 0.792, 23.587], [2.505, 8.624, 16.104], [4.947, 4.338, 19.903], [4.915, 7.831, 19.963], [9.748, 0.059, 14.274], [9.043, 0.792, 23.533], [0.07, 2.224, 18.136], [2.311, 0.904, 18.993], [8.761, 6.055, 19.474], [6.6, 0.793, 23.584], [0.753, 2.756, 14.271], [3.794, 0.795, 23.531], [1.355, 4.296, 23.59], [10.421, 7.795, 22.056], [8.926, 2.459, 19.503], [0.899, 7.857, 18.041], [10.42, 4.292, 22.064], [8.097, 8.77, 17.613], [9.01, 6.045, 21.572], [9.048, 7.796, 23.525], [3.763, 6.04, 21.572], [2.505, 9.547, 23.153], [3.761, 2.547, 21.577], [5.168, 4.289, 22.063], [10.231, 7.824, 19.832], [6.285, 6.038, 21.773], [8.522, 7.164, 16.337], [4.764, 9.35, 17.83], [0.07, 8.255, 13.267], [6.088, 7.864, 14.273], [9.855, 6.365, 17.861], [3.833, 9.58, 19.577], [1.398, 7.804, 14.673], [3.544, 0.957, 15.977], [2.762, 3.224, 17.472], [2.488, 2.514, 13.245], [3.298, 3.751, 14.685], [3.321, 8.559, 10.901], [10.305, 0.751, 20.035], [3.699, 0.998, 13.084], [3.756, 5.322, 13.792], [2.652, 6.726, 13.69], [4.841, 6.144, 18.033], [6.013, 4.042, 16.132], [7.6, 7.831, 19.822], [8.918, 3.305, 14.422], [0.001, 7.793, 16.054], [3.982, 9.74, 16.211], [9.782, 1.707, 13.491], [7.386, 6.126, 17.89], [10.464, 5.826, 11.761]]}, "structure_after_r2SCAN": {"cell_angstrom": [10.5, 10.5, 29.0], "elements": "O O O O Si O Si O O O O O Si O O Si Si Si O Si Si O O O Si O Si O O Si O O O Si O O O O O Si Si O O Si O O O O O Si Si O O O O O O Si Si O Si O O O Si Si O O Si O O Si O Hf Hf O O O O O O O O O O O O Hf O O Hf Hf O O O Hf Hf O O Hf O Hf Hf O Hf Hf Hf Hf O O Hf O Hf O O O O O O O O O O Hf O O O O Hf Hf Hf Hf O O O O Hf O Hf O O Hf O O Sn O Ga Sn O O Sn O O O O Ga O O O O O O Ga Ga O Sn", "tags": "0100111100100001010001101111000100100000111011001000101111110001101011012121122222111221122212221112111211211122221211112111212221121222222121111111111111111111111111", "positions_angstrom": [[7.958, 3.794, 7.771], [5.918, 8.365, 10.156], [5.118, 6.359, 5.471], [9.864, 5.05, 6.22], [2.954, 9.596, 9.706], [0.931, 2.81, 9.95], [3.166, 5.035, 10.728], [5.492, 5.922, 14.119], [9.252, 0.925, 7.922], [0.346, 1.408, 5.789], [3.335, 4.199, 12.165], [6.62, 9.999, 7.785], [1.799, 3.466, 8.733], [5.679, 4.941, 7.56], [5.818, 0.955, 5.612], [0.82, 0.964, 18.586], [1.825, 1.175, 6.467], [4.72, 7.741, 11.086], [1.164, 7.209, 6.678], [4.845, 2.131, 6.162], [5.746, 4.946, 5.927], [6.613, 3.898, 9.85], [6.201, 0.503, 12.366], [1.703, 10.051, 6.472], [0.948, 1.303, 10.578], [4.35, 6.159, 10.784], [7.634, 4.897, 10.708], [5.73, 2.162, 14.441], [5.318, 7.782, 7.8], [0.31, 5.913, 7.252], [3.46, 8.271, 6.126], [1.709, 5.699, 10.764], [8.858, 8.914, 8.951], [5.643, 9.071, 8.734], [9.931, 7.422, 10.827], [2.117, 8.838, 8.551], [7.311, 4.863, 5.462], [4.976, 3.59, 5.41], [1.847, 2.175, 7.755], [2.095, 8.552, 6.952], [9.016, 7.345, 9.486], [8.185, 8.408, 14.358], [7.639, 0.496, 10.091], [9.296, 1.217, 6.293], [8.499, 1.839, 12.223], [3.192, 3.993, 9.463], [4.357, 10.012, 9.052], [9.771, 6.56, 8.277], [9.23, 4.468, 10.812], [6.4, 3.652, 8.244], [5.002, 7.804, 6.2], [8.697, 2.614, 5.717], [7.735, 6.377, 9.915], [8.28, 0.032, 5.743], [10.217, 0.359, 10.2], [8.465, 9.674, 12.163], [0.322, 4.622, 16.138], [8.948, 0.02, 9.238], [7.69, 0.549, 11.723], [8.154, 5.806, 15.015], [6.719, 10.214, 6.147], [3.318, 1.574, 5.889], [5.481, 2.404, 7.673], [1.004, 1.603, 12.187], [9.29, 9.323, 13.514], [8.514, 4.124, 6.274], [2.273, 0.463, 10.201], [6.064, 8.851, 5.523], [5.246, 0.828, 13.637], [7.12, 4.881, 12.25], [1.253, 4.799, 7.984], [10.393, 4.183, 14.686], [6.355, 2.715, 21.681], [8.876, 9.657, 19.288], [7.82, 2.712, 23.074], [5.236, 9.897, 14.573], [10.258, 4.52, 19.709], [1.102, 6.215, 21.684], [1.102, 9.719, 21.681], [1.105, 2.718, 21.691], [9.078, 9.728, 21.483], [3.866, 7.969, 23.44], [4.736, 0.914, 19.899], [0.288, 10.046, 17.969], [0.198, 5.329, 13.542], [6.672, 4.46, 23.503], [3.829, 9.729, 21.485], [7.056, 4.424, 14.255], [6.381, 7.782, 16.108], [3.864, 4.467, 23.451], [5.242, 7.963, 21.974], [7.824, 6.212, 23.073], [7.798, 4.194, 19.127], [1.427, 7.968, 23.493], [9.08, 2.716, 21.492], [5.236, 0.965, 21.973], [6.128, 4.637, 18.061], [5.251, 8.043, 12.545], [2.029, 6.262, 17.91], [10.486, 0.968, 21.976], [5.257, 2.741, 17.96], [3.51, 6.324, 19.382], [6.203, 8.007, 18.177], [6.677, 7.963, 23.499], [1.188, 4.404, 18.017], [4.396, 2.802, 16.109], [7.824, 9.716, 23.07], [3.75, 2.695, 19.322], [7.998, 0.967, 19.12], [2.588, 8.374, 19.155], [2.574, 6.215, 23.07], [6.352, 9.714, 21.684], [2.573, 2.716, 23.078], [9.112, 4.467, 23.447], [2.488, 4.438, 19.639], [1.42, 0.965, 23.502], [2.576, 8.744, 16.018], [5.016, 4.51, 19.817], [4.975, 7.992, 19.876], [9.722, 0.173, 14.29], [9.111, 0.964, 23.448], [0.141, 2.384, 18.044], [2.378, 1.062, 18.914], [8.83, 6.211, 19.397], [6.669, 0.965, 23.499], [0.794, 2.82, 14.269], [3.862, 0.968, 23.447], [1.424, 4.469, 23.505], [10.489, 7.968, 21.971], [8.995, 2.614, 19.415], [0.968, 8.011, 17.961], [10.488, 4.464, 21.979], [8.172, 8.918, 17.522], [9.079, 6.218, 21.487], [9.116, 7.969, 23.44], [3.832, 6.213, 21.487], [2.573, 9.72, 23.068], [3.829, 2.72, 21.492], [5.236, 4.461, 21.978], [10.297, 7.995, 19.747], [6.353, 6.211, 21.688], [8.594, 7.302, 16.277], [4.825, 9.505, 17.749], [0.146, 8.445, 13.213], [6.147, 7.949, 14.217], [9.926, 6.515, 17.792], [3.893, 9.749, 19.496], [1.464, 7.957, 14.586], [3.565, 1.08, 15.91], [2.839, 3.372, 17.404], [2.51, 2.578, 13.236], [3.345, 3.839, 14.64], [3.318, 8.557, 10.89], [10.384, 0.916, 19.944], [3.738, 1.088, 13.038], [3.793, 5.401, 13.743], [2.655, 6.776, 13.647], [4.905, 6.298, 17.948], [6.072, 4.171, 16.065], [7.664, 8.006, 19.74], [8.959, 3.392, 14.412], [0.076, 7.909, 15.968], [4.037, 9.872, 16.136], [9.793, 1.799, 13.492], [7.45, 6.285, 17.827], [10.479, 5.741, 11.631]]}, "run_times": ["melt and quench of 2 cells with the learned potential PET-MAD, 64 runs (166 atoms): 2,485 to 5,979 s each on 4 vCPUs (AMD EPYC, Intel Xeon).", "r²SCAN relaxation, 128 runs (166 atoms): 150 to 1,558 s each on 16 vCPUs (AMD EPYC, Intel Xeon).", "HSE06 single point, 4 runs (166 atoms): 434 to 637 s each on 16 vCPUs (AMD EPYC)."]}